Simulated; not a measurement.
{"formula": "ErVO4", "space_group": "I4_1/amd", "property": "orbital make-up of the electronic states", "method": {"name": "r²SCAN, with Löwdin's projections of the states", "program": "our DFT code", "known_error": "In our tests on 61 crystals, our DFT code and VASP agreed within 0.05 eV on a centre and 1 point on a share nine times in ten, but another choice of orbitals often changes a share by 10 to 60% of itself, and typically moves a centre by 0.1 eV, or by 0.3 for an early metal's d and 0.7 for a metal's p."}, "notes": ["Our DFT code projects the states on free atoms' orbitals, made orthogonal by Löwdin's method, and our own script averages over energy, so counts and shares are approximate.", "A shell's centre is the mean energy of the middle 80% of its filled states, over all its element's atoms, and its marks are the means around their 10% and 90% points. Its count includes its share of the bonds, so a formally empty shell has one too.", "What a shell has below the lowest energy that is counted, as in the 2s bands of N, O and F, is left out, so its count can be short.", "Energies are from the valence-band top, and states are counted down to −12 eV. A shell may have gaps between its marks, so its centre is a mean and needn't be a level. Weight in a distant band can pull a mark far out, and the centre too.", "The shares of the highest filled and the lowest empty state are means over any states that are degenerate with them. Those within 0.3 eV can differ, since a flatter band nearby can outweigh that state.", "The rest of the states lies in shells that aren't named, such as most elements' outer s, or in no orbital, as between the atoms. Most metals' empty p shells aren't projected on, so their neighbours' counts and shares take in part of that weight.", "The d shell of Er is wide enough to take in part of the neighbours' states, so its weight in the filled states can be too high.", "The remaining notes are on the crystal's structure and ground state.", "Er is calculated as trivalent, with its 4f electrons held in the core, so their moment and levels are left out. Its PAW file is pslibrary's, regenerated with an added f projector that was set by agreement with VASP.", "The gap in r²SCAN is usually too narrow, but the 4f levels that are left out, above all Pr's and Tb's, can really lie inside a wide gap, and make the real one narrower still."], "values": {"filled_shells": {"Er 5d": {"electrons_per_atom": 1.1, "centre_eV": -2.65, "lower_mark_eV": -3.8, "upper_mark_eV": -1.0}, "V 3d": {"electrons_per_atom": 2.9, "centre_eV": -3.05, "lower_mark_eV": -3.9, "upper_mark_eV": -1.9}, "O 2p": {"electrons_per_atom": 4.8, "centre_eV": -1.98, "lower_mark_eV": -3.7, "upper_mark_eV": -0.5}}, "shares_within_0.3_eV_of_the_valence_band_top_percent": {"O 2p": 98, "Er 5d": 1, "the rest": 1}, "shares_within_0.3_eV_of_the_conduction_band_bottom_percent": {"V 3d": 70, "Er 5d": 16, "O 2p": 12, "the rest": 1}, "shares_of_the_highest_filled_state_percent": {"O 2p": 99, "the rest": 1}, "shares_of_the_lowest_empty_state_percent": {"V 3d": 72, "Er 5d": 20, "O 2p": 8}}, "structure": {"origin_choice": 2, "cell": {"a": 7.06, "c": 6.233}, "sites": [["Er", "4a", 0, 0.75, 0.125], ["V", "4b", 0, 0.25, 0.375], ["O", "16h", 0, 0.0646, 0.1996]], "relaxed_in": "r²SCAN", "starting_structure": "a measured one from the Crystallography Open Database"}, "ground_state": {"method": "r²SCAN", "program": "our DFT code", "energy_above_hull_meV_per_atom": 0, "magnetic_order_without_4f_moments": "none"}, "run_times": {"this_property": ["Our DFT code, r²SCAN single point with density of states (12 atoms, 6×6×6 k-mesh, 12×12×12 k-mesh for the density of states): 13 s on 16 vCPUs (AMD EPYC)."]}}